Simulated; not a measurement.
{"formula": "La2Fe3Sn5", "space_group": "C2/m", "property": "magnetic ground state among collinear orders", "method": {"name": "r²SCAN", "program": "dft", "known_error": "On metals of V to Ni other than oxides and halides in our tests, it told rightly whether a magnet has a net moment or is an antiferromagnet in 82 of 96, made strong magnets' net moments 14% too large on average, and gave moments to 13 of 22 that have no magnetic order. Its competing phases and elements may have used any of our builds. Put on one zero, their energies agreed within 0.13 meV per atom in nine of ten, but about one magnetic run in fifty ended in another state."}, "notes": ["The moments are spins alone, and a site's is that within a sphere whose radius is about 0.4 of its atom's shortest bond.", "A label such as La1 counts that element's sites, in the structure's order.", "The values with spin–orbit coupling rest on a further run, with no atom moved and the spins started along c. All the others leave it out.", "r²SCAN puts the magnetic metals Cr, Fe and Co too low in energy beside many of their compounds, so one that has been made can seem unstable, most of all where that element is among its competing phases.", "Plain r²SCAN's moments in the antiferromagnetic metals that we tested were about right where the measured ones are large, but 1 to 2 μB too high where those are about 2 μB or less. Plain r²SCAN also gives moments, small or large, to many metals that have no magnetic order."], "caution": "Some of these results are doubtful; see the notes after them.", "structure": {"cell": {"a": 16.972, "b": 6.365, "c": 10.679, "beta": 127.87}, "sites": [["La", "4i", 0.1397, 0, 0.8808], ["La", "4i", 0.3556, 0, 0.589], ["Fe", "4g", 0, 0.1994, 0], ["Fe", "4i", 0.1433, 0, 0.5592], ["Fe", "4i", 0.3608, 0, 0.2664], ["Sn", "4h", 0, 0.2507, 0.5], ["Sn", "4i", 0.0959, 0, 0.2801], ["Sn", "4i", 0.4169, 0, 0.0868], ["Sn", "8j", 0.2196, 0.2497, 0.217]], "relaxed_in": "r²SCAN", "starting_structure": "a guess, made by putting other elements into a known structure and scaling its cell"}, "values": {"magnetic_order": "antiferromagnetic", "kind_of_order_is_decided_in_this_method": false, "net_moment_μB_per_formula_unit": 0.0, "site_moments_μB": {"La1": [0.1, -0.1], "Fe1": [2.79, -2.79], "Fe2": [2.52, -2.52], "Fe3": [2.56, -2.56], "Sn4": [0.03, -0.03], "Sn3": [0.04, -0.04]}, "with_spin_orbit": {"sizes_of_spin_moments_μB": {"Fe": {"from": 2.52, "to": 2.78}}}, "without_it_on_the_same_k_points": {"sizes_of_spin_moments_μB": {"Fe": {"from": 2.52, "to": 2.79}}}, "list_of_orders_from_another_structure_or_filling": [{"order": "the ground state's order (spins opposed in none of the Fe–Fe pairs at 3.18 Å, none at 3.77 Å, all at 4.33 Å, all at 4.98 Å and half at 5.01 Å)", "energy_meV_per_magnetic_atom": -17.7}, {"order": "spins opposed in all of the Fe–Fe pairs at 3.18 Å, all at 3.77 Å, none at 4.33 Å, all at 4.98 Å and half at 5.01 Å", "energy_meV_per_magnetic_atom": -9.3}, {"order": "spins opposed in all of the Fe–Fe pairs at 3.18 Å, none at 3.77 Å, all at 4.33 Å, all at 4.98 Å and half at 5.01 Å", "energy_meV_per_magnetic_atom": -7.0}, {"order": "spins opposed in none of the Fe–Fe pairs at 3.18 Å, half at 3.77 Å, half at 4.33 Å, half at 4.98 Å and 3/4 at 5.01 Å", "energy_meV_per_magnetic_atom": -6.6}, {"order": "parallel spins", "energy_meV_per_magnetic_atom": 0}]}, "ground_state": {"method": "r²SCAN", "program": "dft", "energy_above_hull_meV_per_atom": 185}, "notes_on_the_results": {"notes": ["By their coarse meshes of k-points, the list's energies can be several meV off.", "The runs in the list of orders had another structure, spin state or filling of the orbitals than the ground state, so their energies don't measure the coupling of its spins.", "The crystal's relaxation began in space group Ibam with 20 atoms in the primitive cell, and didn't keep that symmetry.", "The magnetic order is undecided, since the lowest states are too close to rank with confidence. One of them has a net moment of 0.5 μB per formula unit, and the values are for another. Spins are parallel out to 3.83 Å, and opposed in all of the Fe2–Fe2 pairs at 4.21 Å and in all of the Fe3–Fe3 pairs at 4.28 Å.", "This is the lowest state found from 22 collinear starts. The list's distances and energies, per Fe, are from rougher runs with fewer k-points, on the structure to which parallel spins first relaxed. With the two compared states relaxed and with the full k-points, this state lies 14.7 meV per Fe below parallel spins. The list leaves out further states, from −4.8 up.", "Parallel spins gain 29 meV per Fe by a distortion that changes the crystal's symmetry, to which an opposed order led, and the comparison allows for that."]}}